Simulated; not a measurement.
{"formula": "W2N", "space_group": "P6_3/mmc", "property": "orbital make-up of the electronic states", "method": {"name": "r²SCAN, with Löwdin's projections of the states", "program": "our DFT code", "known_error": "In our tests on 61 crystals, our DFT code and VASP agreed within 0.05 eV on a centre and 1 point on a share nine times in ten, but another choice of orbitals often changes a share by 10 to 60% of itself, and typically moves a centre by 0.1 eV, or by 0.3 for an early metal's d and 0.7 for a metal's p."}, "notes": ["Our DFT code projects the states on free atoms' orbitals, made orthogonal by Löwdin's method, and our own script averages over energy, so counts and shares are approximate.", "A shell's centre is the mean energy of the middle 80% of its filled states, over all its element's atoms, and its marks are the means around their 10% and 90% points. Its count includes its share of the bonds, so a formally empty shell has one too.", "What a shell has below the lowest energy that is counted, as in the 2s bands of N, O and F, is left out, so its count can be short.", "Energies are from the Fermi level, and states are counted down to −12 eV. A shell may have gaps between its marks, so its centre is a mean and needn't be a level. Weight in a distant band can pull a mark far out, and the centre too.", "Densities of states are of both spins, and are converged to about 5%, except beside narrow peaks and in dips. Those at the Fermi level are averaged over about 0.1 eV, so beside a steep edge they take in its tail.", "The rest of the states lies in shells that aren't named, such as most elements' outer s, or in no orbital, as between the atoms. Most metals' empty p shells aren't projected on, so their neighbours' counts and shares take in part of that weight.", "These states are calculated without spin–orbit coupling, which would split W 5d."], "values": {"filled_shells": {"W 5d": {"electrons_per_atom": 4.6, "centre_eV": -3.36, "lower_mark_eV": -7.3, "upper_mark_eV": -0.7}, "N 2p": {"electrons_per_atom": 4.1, "centre_eV": -6.34, "lower_mark_eV": -8.4, "upper_mark_eV": -3.0}}, "states_at_the_fermi_level_per_eV_per_atom": 0.53, "mean_states_per_eV_per_atom_in_ranges_from_the_fermi_level": {"−1.5 to 0 eV": 0.49, "−0.3 to 0 eV": 0.5, "0 to 0.3 eV": 0.56, "0 to 1.5 eV": 0.4}, "shares_at_the_fermi_level_percent": {"W 5d": 93, "N 2p": 4, "the rest": 3}, "states_at_the_fermi_level_per_eV_per_atom_of_its_element": {"W 5d": 0.74, "N 2p": 0.066}}, "structure": {"cell": {"a": 2.85, "c": 10.33}, "sites": [["W", "4f", "1/3", "2/3", 0.6118], ["N", "2c", "1/3", "2/3", 0.25]], "relaxed_in": "r²SCAN", "starting_structure": "a calculated one from the Alexandria database"}, "ground_state": {"method": "r²SCAN", "program": "our DFT code", "energy_above_hull_meV_per_atom": 72, "magnetic_order": "none"}, "notes_on_the_results": {"notes": ["Within 1.5 eV of the Fermi level the density of states, per eV and atom and averaged over about 0.1 eV, is highest (0.58) at +0.20 eV. Within 1.5 eV of the Fermi level it is lowest (0.31) at +1.30 eV."]}, "run_times": {"this_property": ["Our DFT code, r²SCAN single point with density of states (6 atoms, 784 k-points, 4,732-point k-mesh for the density of states): 10 s on 4 vCPUs (AMD EPYC)."]}}